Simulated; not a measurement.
{"formula": "ZrO2", "space_group": "Pca2_1", "property": "point defect", "of": {"defect": "Er on Zr's site"}, "method": {"name": "HSE06 supercell at one k-point, with the atoms relaxed from where r²SCAN left them after a search in PBEsol, and corrected for its size, with r²SCAN's changes of energy in a larger supercell of 192 atoms, with the 4f electrons of Er held in the core, as many as Er³⁺ has", "program": "VASP 6.6.1, with our DFT code for the band gap and the permittivities, and pydefect 0.10.1 for the correction", "known_error": "This sort of defect wasn't checked systematically, but donors' levels deeper than 0.1 eV were 0.3 eV from measured ones on average, and anion vacancies' 0.5 eV; any level at which the 4f shell of Er gains or loses an electron is missing, and so is any charge that needs one; it binds localised holes less deeply than our study in r²SCAN, by up to 2 eV in the widest gaps; those tests had no larger supercell and no relaxation in the hybrid. This method failed a later check on impurities of many sorts, though it would have passed without the cases in Ge. It missed 11 of 52 measured levels, and we allowed at most a fifth. With each missed one put at a band edge, it was off by 17% of the gap on average, and a guess of mid-gap by 24%. That leaves out 54 more, which it hadn't settled or hadn't been run for. Of the 33 in hosts other than Ge it missed 2, and was off by 9%, against that guess's 24%."}, "notes": ["Charges from +1 to −1 were calculated, in a supercell of 96 atoms whose images lie 10.6 Å apart. There, at one mean-value k-point, away from Γ, VASP relaxed 27 defect structures with PBEsol, and then, with r²SCAN, the best at each charge that the defect held. A relaxation stops, often at its first step in the second functional, once it is predicted to gain under 4 meV more in the first or 8 meV in the second, and that gain is counted. One that runs out of steps may have up to 50 meV left. The size correction (after Kumagai and Oba) uses a static permittivity of 22 to 28 by axis.", "The remaining notes are on the crystal's structure and ground state.", "The gap in r²SCAN is typically 20 to 30% too narrow, by our tests."], "caution": "Some of these results are doubtful; see the notes after them.", "values": {"stable_charges": null, "transition_levels": null}, "structure": {"cell": {"a": 5.287, "b": 5.073, "c": 5.098}, "sites": [["Zr", "4a", 0.0306, 0.2336, 0], ["O", "4a", 0.1342, 0.4323, 0.3582], ["O", "4a", 0.2294, 0.9637, 0.7512]], "relaxed_in": "r²SCAN", "starting_structure": "a calculated one from the Materials Project"}, "ground_state": {"method": "r²SCAN", "program": "our DFT code", "energy_above_hull_meV_per_atom": 17, "magnetic_order": "none"}, "notes_on_the_results": {"notes": ["VASP then relaxed the perfect cell and three of the defect's structures in HSE06, on the same lattice. The perfect cell's atoms moved by up to 0.02 Å, which gained 0.04 eV, and the defect's structures were given the same moves beforehand. The valence-band top is the perfect cell's highest level, moved by r²SCAN's step from its k-point to the true top. The gap of 5.51 eV is HSE06's by our DFT code on r²SCAN's structure, plus the 0.01 eV by which relaxing widened it at the cell's k-point.", "With r²SCAN, VASP also relaxed the states that are stable or nearly so in a larger supercell, of 192 atoms whose images lie 14.4 Å apart, and corrected them likewise. That changed their energies by −0.02 eV at +1, +0.01 eV at 0 and −0.01 eV at −1. HSE06 wasn't run in that cell, and its energies at those charges are given the same changes.", "Its levels in HSE06 aren't settled, since not every run finished soundly.", "Counting from the valence-band top, the study from r²SCAN's energies, in HSE06's gap of 5.50 eV on r²SCAN's structure, has (+1/0) at 0.73 eV; (0/−1) at 0.74 eV. That study's energy at a charge of 0 isn't plain r²SCAN's, whose self-interaction tends to spread a carrier. The trapped hole's energy is taken from its orbital, as calculated in the same structure without that carrier.", "These further numbers aren't settled. HSE06 has only a state at a charge of −1, and so no level.", "This defect has settled charges or levels only in r²SCAN, so no other functional confirms them. The defect wasn't calculated in DD-RSH-CAM.", "Across a series of dopants on Zr's site in this crystal, r²SCAN, HSE06 and DD-RSH-CAM agree on the trend of the levels that all three give as values. Among 12 dopants, 24 pairs of those levels have the same charges and lie at least 5% of the gap apart in some functional, and all three put 24 of these pairs in the same order. That leaves out any level that one of them doesn't settle, on which they may agree less. On whether a dopant can turn positive, negative, both or neither anywhere in the gap, they agree for 9 of the 10 whose stable charges all three give.", "The remaining notes are on the crystal's structure and ground state.", "The crystal lies 17 meV per atom above another structure of this formula, a measured one (COD 2300296) in space group P2_1/c."]}, "run_times": {"this_property": ["Our DFT code, r²SCAN single point (12 atoms, 72 k-points): 4 s on 4 vCPUs (AMD EPYC).", "Our DFT code, HSE06 single point with band energies (12 atoms, 36 k-points, bands at 8 k-points): 55 s on 16 vCPUs (Intel Xeon).", "Our DFT code, r²SCAN single point with band energies (12 atoms, 128 k-points, bands at 4 k-points): 6 s on 4 vCPUs (AMD EPYC).", "Our DFT code, r²SCAN DFPT Γ-point phonons, permittivity and Born charges with their ground state (12 atoms, 72 k-points, further k-points of its own for the field's response): 13 s on 16 vCPUs (AMD EPYC).", "pydefect, finite-size charge corrections, 39 runs: 2 to 4 s each on 4 vCPUs (AMD EPYC), summing to 96 s.", "Its runs, timed or not, include those on the perfect crystal, and the semilocal search for the defect's structures."]}}